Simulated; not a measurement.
{"material": "amorphous Si₅₂C₄₈ at 2.292 g/cm³", "family": "covalent amorphous films", "design": {"base": "C", "second": "Si", "second_percent": 52, "third": null, "third_percent": 0, "fourth": null, "fourth_percent": 0, "packing": 89}, "nominal_atomic_percent": {"C": 48.0, "Si": 52.0}, "method": "One cell of this glass, which learned potentials quenched from the melt and DFT then relaxed. One cell's values scatter about the glass's. Springs hindered gas molecules from forming while it was hot, and where there is Si they also hinder any O from bonding to C or H. The density is an input. So fast a quench leaves far more dangling bonds than a real film has, and the composition may really crystallise or unmix. VASP then calculated the cells in r²SCAN+rVV10 at one k-point, without spin. A cell counts as relaxed if no force is over 0.15 eV/Å. A learned potential proposes how the ions follow a strain or a field, and directions in which it slides are pinned. That can leave one cell's modulus a fifth too high. The moduli are Voigt's averages, an upper bound. Neighbours are counted within 0.4 Å of the sum of their covalent radii but not across four-membered rings, and their means are over the atoms other than hydrogen. The mean bond length averages each kind of bond's median, and leaves out bonds to hydrogen. The formation energy is from the elements' crystals and molecules, whose runs had their own cutoff and k-meshes, with no correction. The electrons' responses are plain r²SCAN's. The spectrum is of independent electrons on a finer mesh, with the empty bands raised by HSE06's shift. The index is at 633 nm, from ε∞ in a finite field, with that spectrum's dispersion. A defect's absorption can pull a cell's index below √ε∞.", "check_against_measurements": {"summary": "Against measurements on deposited films, at their measured densities, this method's mean error, and its root-mean-square error in a change, were: Young's modulus 15% high and 31% (9 cases, and 4 with no value); index 31% high and 76% (10 cases, and 7 with no value); dielectric constant κ 4% low and 23% (13 cases, and 1 with no value). Over amorphous materials of all sorts, they were 1% high and 2% for 50 bond lengths, and 1% high and 13% for 53 coordination numbers. The index did no better than predicting no change. No formation energy or thermal conductivity was compared.", "properties": {"Young's modulus": {"bar": "missed, with an error in a change of 31%, against a bar of 22% and 143% for predicting no change", "least_change_taken_as_resolved": "37%"}, "dielectric constant κ": {"bar": "missed, with an error in a change of 23%, against a bar of 15% and 40% for predicting no change", "least_change_taken_as_resolved": "27%"}, "mean bond length": {"bar": "missed, with an error in a change of 2.7% among films, against a bar of 2% and 22% for predicting no change", "least_change_taken_as_resolved": "4%"}, "mean coordination number": {"bar": "missed, with an error in a change of 13% (15% among films), against a bar of 10% and 69% for predicting no change", "least_change_taken_as_resolved": "17%"}}, "failed": {"refractive index": "an error in a change of 76%, against a bar of 3.5% and 18% for predicting no change"}}, "atoms_in_the_cell": {"C": 48, "Si": 52}, "density_g_per_cm3": 2.292, "youngs_modulus_gpa": 175.347, "mean_coordination": 3.74, "mean_bond_length_angstrom": 1.925, "formation_energy_ev_per_atom": 0.339, "pressure_gpa": -7.581, "static_dielectric_constant": 12.085, "refractive_index": 2.894, "bulk_modulus_gpa": 85.29, "shear_modulus_gpa": 75.753, "electronic_dielectric_constant": 7.577, "hse06_gap_between_levels_at_gamma_ev": 0.976, "failures": [], "structure_from_the_learned_potential": {"cubic_cell_side_angstrom": 11.385, "positions_angstrom": {"C": [[7.799, 0.898, 3.68], [5.701, 6.868, 11.161], [6.715, 5.403, 4.437], [7.901, 9.586, 4.869], [7.803, 0.433, 0.665], [0.76, 2.699, 4.323], [2.287, 8.525, 6.047], [2.658, 6.234, 8.118], [4.619, 9.988, 3.881], [2.398, 3.485, 6.919], [6.105, 0.158, 6.201], [2.924, 5.337, 11.241], [4.782, 10.455, 0.718], [4.767, 4.433, 9.103], [5.907, 8.375, 6.073], [7.245, 4.209, 7.298], [10.568, 11.227, 4.872], [7.575, 9.127, 10.594], [7.772, 5.484, 1.384], [9.062, 7.024, 3.595], [4.038, 7.123, 3.741], [8.602, 6.873, 6.661], [10.686, 4.69, 2.592], [1.858, 3.42, 9.488], [1.436, 5.763, 4.913], [7.04, 3.024, 10.438], [3.351, 3.974, 3.299], [8.423, 5.91, 9.675], [4.945, 1.911, 8.052], [6.112, 7.012, 8.475], [10.55, 4.459, 7.945], [6.983, 8.777, 2.002], [9.829, 4.794, 5.395], [1.247, 2.915, 1.174], [4.513, 7.331, 2.273], [1.84, 10.083, 3.876], [4.576, 5.501, 6.241], [8.891, 1.963, 6.163], [9.574, 9.845, 2.573], [4.023, 2.226, 11.335], [5.558, 2.614, 5.063], [3.498, 1.304, 2.694], [0.322, 1.661, 6.874], [3.022, 0.638, 5.642], [6.179, 2.971, 2.102], [5.655, 10.017, 8.819], [7.784, 0.435, 8.838], [10.016, 4.111, 11.106]], "Si": [[8.493, 6.009, 4.93], [9.347, 5.814, 2.373], [11.099, 3.794, 1.115], [4.625, 5.898, 8.067], [5.961, 0.312, 8.072], [6.86, 4.623, 2.711], [1.884, 10.384, 5.839], [2.655, 5.215, 6.412], [11.323, 9.847, 3.782], [4.052, 0.748, 0.977], [7.69, 1.288, 10.508], [1.786, 5.386, 9.672], [3.276, 11.327, 3.864], [7.105, 7.255, 10.111], [5.97, 4.288, 5.781], [3.494, 3.135, 8.522], [7.819, 8.579, 6.477], [4.745, 5.283, 10.824], [5.52, 3.23, 0.279], [2.44, 3.23, 11.272], [11.18, 11.223, 6.756], [1.812, 2.125, 5.817], [2.034, 2.706, 2.787], [7.597, 5.97, 7.964], [4.682, 1.394, 6.215], [5.244, 8.501, 7.803], [7.16, 1.496, 5.253], [7.347, 1.45, 2.112], [6.063, 9.986, 5.128], [8.35, 8.607, 3.313], [2.934, 7.98, 7.658], [11.369, 4.476, 4.3], [5.331, 6.775, 5.089], [0.672, 7.508, 5.394], [3.059, 6.291, 1.43], [10.355, 5.158, 9.68], [2.779, 5.661, 3.615], [8.256, 4.572, 11.047], [6.298, 7.059, 1.465], [5.16, 9.329, 2.175], [5.677, 9.663, 10.687], [4.694, 2.738, 3.321], [8.933, 10.911, 4.018], [0.73, 3.204, 7.946], [3.192, 8.744, 4.327], [9.085, 3.729, 6.781], [10.392, 6.08, 6.687], [6.2, 3.336, 8.694], [10.696, 1.682, 5.219], [7.614, 9.872, 8.842], [8.198, 9.936, 0.981], [9.041, 0.665, 7.499]]}}, "structure_relaxed_by_dft": {"cubic_cell_side_angstrom": 11.385, "positions_angstrom": {"C": [[7.8, 0.908, 3.694], [5.666, 7.022, 11.141], [6.717, 5.382, 4.425], [7.927, 9.601, 4.878], [7.792, 0.43, 0.663], [0.772, 2.712, 4.312], [2.3, 8.534, 6.06], [2.668, 6.232, 8.137], [4.613, 9.998, 3.904], [2.414, 3.478, 6.938], [6.099, 0.143, 6.219], [2.915, 5.32, 11.27], [4.749, 10.427, 0.716], [4.778, 4.443, 9.122], [5.937, 8.359, 6.045], [7.244, 4.202, 7.29], [10.585, 11.248, 4.866], [7.616, 9.115, 10.597], [7.703, 5.538, 1.341], [9.1, 7.027, 3.573], [4.045, 7.119, 3.755], [8.618, 6.86, 6.637], [10.58, 4.614, 2.601], [1.842, 3.448, 9.495], [1.421, 5.764, 4.922], [7.043, 3.043, 10.431], [3.35, 4.002, 3.261], [8.444, 5.908, 9.661], [4.947, 1.911, 8.065], [6.157, 6.998, 8.46], [10.556, 4.468, 7.948], [6.983, 8.809, 2.016], [9.823, 4.773, 5.397], [1.212, 2.889, 1.169], [4.544, 7.318, 2.287], [1.847, 10.076, 3.888], [4.574, 5.495, 6.248], [8.872, 1.948, 6.14], [9.591, 9.857, 2.573], [4.016, 2.252, 11.343], [5.531, 2.605, 5.054], [3.497, 1.317, 2.689], [0.293, 1.687, 6.865], [2.994, 0.64, 5.65], [6.188, 2.98, 2.095], [5.67, 9.978, 8.84], [7.809, 0.43, 8.836], [9.968, 4.063, 11.116]], "Si": [[8.512, 6.008, 4.905], [9.313, 5.814, 2.335], [11.052, 3.732, 1.119], [4.667, 5.882, 8.073], [5.951, 0.292, 8.089], [6.864, 4.618, 2.699], [1.88, 10.384, 5.853], [2.648, 5.206, 6.416], [11.337, 9.862, 3.768], [4.045, 0.735, 0.963], [7.723, 1.311, 10.517], [1.764, 5.399, 9.7], [3.275, 11.348, 3.866], [7.135, 7.253, 10.091], [5.965, 4.276, 5.773], [3.489, 3.145, 8.568], [7.851, 8.573, 6.474], [4.741, 5.335, 10.832], [5.519, 3.248, 0.27], [2.431, 3.265, 11.292], [11.166, 11.246, 6.726], [1.807, 2.145, 5.821], [2.039, 2.715, 2.773], [7.615, 5.954, 7.937], [4.673, 1.39, 6.228], [5.308, 8.485, 7.779], [7.124, 1.491, 5.255], [7.34, 1.448, 2.118], [6.075, 9.982, 5.132], [8.358, 8.604, 3.32], [3.017, 7.91, 7.591], [11.358, 4.476, 4.295], [5.352, 6.756, 5.085], [0.641, 7.508, 5.397], [3.031, 6.281, 1.461], [10.339, 5.136, 9.701], [2.778, 5.671, 3.648], [8.219, 4.562, 11.031], [6.304, 7.104, 1.465], [5.148, 9.338, 2.196], [5.65, 9.5, 10.718], [4.682, 2.745, 3.308], [8.944, 10.928, 4.018], [0.73, 3.231, 7.942], [3.216, 8.74, 4.34], [9.085, 3.726, 6.787], [10.402, 6.068, 6.694], [6.206, 3.341, 8.692], [10.706, 1.718, 5.193], [7.632, 9.862, 8.857], [8.175, 9.93, 0.959], [9.078, 0.721, 7.523]]}}, "run_times": ["melt and quenches on learned NEPs in LAMMPS, and an anneal on PET-MAD-S 1.6, 6 runs (100 atoms): 4,670 to 5,058 s each on 4 vCPUs (AMD EPYC).", "r²SCAN+rVV10 relaxation in VASP, 6 runs (100 atoms): 372 to 2,454 s each on 16 vCPUs (AMD EPYC).", "r²SCAN response to a field in VASP, 4 runs (100 atoms): 767 to 2,257 s each on 16 vCPUs (AMD EPYC, Intel Xeon).", "r²SCAN response to a field in VASP (again, by damped steps, as the Born charges had missed their sum rule), 4 runs (100 atoms): 2,135 to 7,849 s each on 16 vCPUs (AMD EPYC, Intel Xeon).", "r²SCAN+rVV10 force constants in VASP, 4 runs (100 atoms): 570 to 889 s each on 16 vCPUs (AMD EPYC).", "r²SCAN+rVV10 elastic constants in VASP, 6 runs (100 atoms): 506 to 1,333 s each on 16 vCPUs (AMD EPYC, Intel Xeon).", "HSE06 levels in VASP, 4 runs (100 atoms): 82 to 129 s each on 16 vCPUs (AMD EPYC, Intel Xeon).", "r²SCAN optical spectrum in VASP, 4 runs (100 atoms): 282 to 467 s each on 16 vCPUs (AMD EPYC, Intel Xeon)."]}